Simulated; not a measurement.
{"formula": "TaPtCuZn", "space_group": "F-43m", "property": "optical response and colour of a metal", "method": {"name": "r²SCAN", "program": "dft", "known_error": "In our tests on 21 metals, its reflectance near 633 nm missed the measured one by 4 percentage points in the median, but by 19 to 28 in copper, TiN and AuAl₂, and in an earlier test by 38 in VN."}, "notes": ["The spectrum is that of independent particles, without local fields or spin–orbit coupling. The free electrons' damping isn't calculated, but taken as 0.1 eV. The transitions between bands are smeared by 0.1 eV, and their lifetimes, which would smooth peaks and dips, are left out.", "A reflectance is a flat surface's at normal incidence, and the colour is that of its mirror reflection in daylight. They and ε are means over polarisations. The film is free-standing and has that mean ε, and the sunlight is AM1.5G. The sphere is far smaller than the wavelength, and a value for a range is a mean over photon energy. The dip is the lowest clear local minimum from 390 to 750 nm, and its place is only rough.", "r²SCAN puts the filled d bands of Cu too high, so any transitions from them begin too low, in a true metal by some tenths of an eV.", "The lowest plasmon is taken as the first energy at which ε₁ rises through zero with an ε₂ under 2, or under 5 if that zero is sharp. The strongest peak of energy loss can lie far higher. Over 8 eV ε₁ often grazes zero, so the plasmon can be many eV wide, and another zero could have counted. Its energy hasn't been tested against measurement."], "structure": {"cell": {"a": 6.165}, "sites": [["Ta", "4a", 0, 0, 0], ["Pt", "4c", 0.25, 0.25, 0.25], ["Cu", "4d", 0.75, 0.75, 0.75], ["Zn", "4b", 0.5, 0.5, 0.5]], "relaxed_in": "r²SCAN", "starting_structure": "a calculated one from the Open Quantum Materials Database"}, "values": {"unscreened_plasma_energy_of_free_electrons_eV": 2.07, "lowest_plasmon_eV": 15.75, "interband_onset_eV": 0.65, "reflectance_percent": {"450 nm": 47, "550 nm": 59, "633 nm": 53, "650 nm": 53}, "permittivity_at_633_nm": {"ε1": 10, "ε2": 25}, "dip_in_reflectance": {"wavelength_nm": 650, "reflectance_percent": 53}, "interband_ε2": {"0.5 eV": 0.03, "0.75 eV": 6.0, "1 eV": 20, "1.25 eV": 28, "1.5 eV": 42, "2 eV": 25, "3 eV": 13, "5 eV": 12}, "colour_CIELAB": {"L*": 80, "a*": -6, "b*": 9, "C*": 11}, "sunlight_absorbed_by_an_opaque_piece_percent": 46, "daylight_through_a_10_nm_film_percent": 17, "absorption_of_a_small_sphere_in_water_um2_per_um3": {"400 to 700 nm": 13, "700 to 1350 nm": 2.5}, "mean_interband_ε2_from_800_to_2500_nm": 20}, "ground_state": {"method": "r²SCAN", "program": "dft", "energy_above_hull_meV_per_atom": 64, "magnetic_order": "none"}, "notes_on_the_results": {"notes": ["The mean ε₁ first rises through zero at 0.35 eV, but with an ε₂ of 9.6 that is too damped to count as a plasmon. The lowest zero that is sharp, or has little loss, is the plasmon at 15.75 eV.", "Up to 8 eV, the mean ε₂ of the transitions between bands has local peaks of 42 at 1.5 eV, 21 at 4.6 eV and 12 at 6.5 eV. It first reaches 1 at 0.65 eV. A clear window, in which it stays under 1 just above the plasmon, is looked for only where the plasmon lies under 5 eV.", "Between 0.5 and 5 eV, a small sphere of it in water absorbs with its most prominent peak at 3.56 eV, where its cross-section for each volume is 24 μm² per μm³ and ε is 4.1 + 11i. By 5 eV that cross-section has risen further, to 44. The sphere's plasmon needs ε₁ near −3.5 and a small ε₂."]}, "run_times": {"this_property": ["r²SCAN single point with independent-particle optics (4 atoms, 1,024 k-points, 61 bands, k·p interpolation between the k-points): 30 s on 4 vCPUs (AMD EPYC)."]}}